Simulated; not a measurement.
{"formula": "LiCrO2", "space_group": "Fd-3m", "property": "effective masses", "method": {"name": "r²SCAN+U without spin–orbit coupling or phonons, as the bare bands' conductivity masses, averaged over each edge's carriers at 300 K", "program": "The DFT code and BoltzTraP2 26.3.1"}, "notes": ["The distance to the next band is the least at one k-point, among the states within 0.1 eV of the edge.", "The masses are averaged over magnetic domains.", "The moments are held in their order, which a real crystal may have lost at 300 K. Another order, even of nearly the same energy, can halve or double a heavy mass.", "These masses can depend strongly on the U, and with the same U two codes differed by a quarter in one of our tests. Real carriers in such a crystal may hop as small polarons, which are left out.", "The remaining notes are on the crystal's structure and ground state.", "In our tests on oxides, the gap in r²SCAN with a U missed measured ones by 0.5 eV on average, and was about as often too wide as too narrow.", "r²SCAN+U can choose the wrong magnetic order, or give one to a crystal that really has none."], "caution": "Some of these results are doubtful; see the notes after them.", "values": {"electron_mass_mₑ": 7.2, "electron_density_of_states_mass_mₑ": 8.5, "effective_density_of_conduction_states_at_300_K_per_cm3": 6.2e+20, "distance_to_the_next_conduction_band_of_its_spin_eV": 0.0, "hole_mass_mₑ": 3.8, "hole_density_of_states_mass_mₑ": 3.9, "effective_density_of_valence_states_at_300_K_per_cm3": 2e+20, "distance_to_the_next_valence_band_of_its_spin_eV": 0.0}, "structure": {"origin_choice": 2, "cell": {"a": 8.229}, "sites": [["Li", "16c", 0, 0, 0], ["Cr", "16d", 0.5, 0.5, 0.5], ["O", "32e", 0.2574, 0.2574, 0.2574]], "relaxed_in": "r²SCAN+U (U = 1 eV on Cr)", "starting_structure": "a calculated one from the Open Quantum Materials Database"}, "ground_state": {"method": "r²SCAN+U", "program": "dft", "energy_above_hull_meV_per_atom": 0, "magnetic_order": "antiferromagnetic"}, "notes_on_the_results": {"notes": ["The magnetic cell is twice as large as the crystal's primitive cell. That folds the bands, so the next band can be the same one, brought from another wavevector.", "The remaining notes are on the crystal's structure and ground state.", "In its magnetic order, a distortion strains the crystal by up to 0.3% and shifts atoms by up to 0.01 Å, which is averaged out in the structure that is given."], "on_the_method": {"known_error": "We have no test on magnets or on bands as narrow as its electrons' and holes', whose masses depend strongly on the functional and the U, and whose real carriers often hop as small polarons."}}, "run_times": {"this_property": ["r²SCAN+U single point with band energies, 5 runs (32 atoms, 150 k-points, spin-polarised): from 24 s (bands at 17 k-points) to 3.8 min (bands at 320 k-points) on 16 vCPUs (Intel Xeon), summing to 9.8 min.", "BoltzTraP2, band interpolation and Boltzmann transport (32 atoms, 32 bands, 224 irreducible k-points): 10 s on 4 vCPUs (AMD EPYC).", "Together these used 2.6 vCPU-hours."]}}